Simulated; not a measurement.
{"formula": "Y4PdSe3", "space_group": "Cmmm", "property": "electric field gradients and quadrupole couplings", "method": {"name": "r²SCAN", "program": "dft", "known_error": "In our tests on 74 crystals, 83 quadrupole couplings of various elements lay typically 10% from the measured ones, and within 25% four times in five, though small ones can be far off."}, "notes": ["The gradients are for atoms at rest. Vzz is the tensor's principal value of largest size. A site's number counts its element's sites in the structure's order."], "caution": "Some of these results are doubtful; see the notes after them.", "structure": {"cell": {"a": 8.288, "b": 11.65, "c": 4.019}, "sites": [["Y", "4g", 0.2643, 0, 0], ["Y", "4j", 0, 0.2536, 0.5], ["Pd", "2c", 0.5, 0, 0.5], ["Se", "2d", 0, 0, 0.5], ["Se", "4e", 0.25, 0.25, 0]], "relaxed_in": "r²SCAN", "starting_structure": "a calculated one from the Alexandria database"}, "values": {"sites": {"Y1": {"Vzz_1e21_V_per_m2": 1.38, "asymmetry": 0.59}, "Y2": {"Vzz_1e21_V_per_m2": -3.55, "asymmetry": 0.31}, "Pd": {"Vzz_1e21_V_per_m2": null}, "Se1": {"Vzz_1e21_V_per_m2": 1.54, "asymmetry": 0.03, "Vzz_axis": "along b (towards a neighbouring Y)"}, "Se2": {"Vzz_1e21_V_per_m2": 2.32, "asymmetry": 0.87, "Vzz_axis": "at 51° to its shortest bond (to Y)"}}}, "ground_state": {"method": "r²SCAN", "program": "dft", "energy_above_hull_meV_per_atom": 31, "magnetic_order": "none"}, "notes_on_the_results": {"notes": ["In 10²¹ V/m², Vzz comes out as −10.1 (asymmetry 0.50) at Pd. That isn't given as a value, since it's what is left of large parts that cancel, on which our codes have disagreed.", "By Löwdin's projections, Se1's p orbital along the axis of Vzz holds 1.57 electrons, and the two across it 1.58 each on average; Se2's p orbital along the axis of Vzz holds 1.57 electrons, and the two across it 1.57 each on average. These counts move charge from anions to cations, so they compare only between sites with like neighbours, and to about 0.03 electron. In our tests an imbalance of under 0.2 electron followed the gradient poorly.", "At Y1 and Y2, a coarser mesh of k-points may change the gradient by up to a quarter, or by 0.04 × 10²¹ V/m² where it is small.", "Where the asymmetry is near 1, Vzz's sign and axis say little."]}, "run_times": {"this_property": ["r²SCAN single point with electric field gradients, 2 runs (8 atoms): 15 s (960 k-points) and 24 s (2,000 k-points) on 16 vCPUs (AMD EPYC).", "r²SCAN single point (8 atoms, 432 k-points): 31 s on 4 vCPUs (AMD EPYC).", "Together these used 12 vCPU-minutes."]}}